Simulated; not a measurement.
{"formula": "Y4Te3", "space_group": "I-43d", "property": "Bader charges", "method": {"name": "r²SCAN+rVV10, with Bader's analysis of the density", "program": "our DFT code", "known_error": "In our tests on over 100 crystals, our DFT code's and VASP's mean charges of an element differed by 0.01 e in the median, and by about 0.3 e at most, in perchlorates, where our DFT code's match a calculation with all the electrons."}, "notes": ["A Bader charge is not an oxidation state: in a salt it's usually smaller, and in an alloy it also counts how the atoms share the space.", "Our own script averages the atoms' charges, and gives any maximum of the density on a bond between two like atoms of a non-metal or metalloid to those atoms.", "Electrons between the atoms, as in an electride, count as an atom's unless the density has a maximum there.", "The values leave out spin–orbit coupling."], "values": {"mean_charges_e": {"Y": 1.33, "Te": -1.78}, "mean_basin_volumes_Å3": {"Y": 18.5, "Te": 37.9}}, "structure": {"cell": {"a": 9.092}, "sites": [["Y", "16c", 0.0723, 0.0723, 0.0723], ["Te", "12a", 0.375, 0, 0.25]], "relaxed_in": "r²SCAN+rVV10", "starting_structure": "a calculated one from the Alexandria database"}, "ground_state": {"method": "r²SCAN+rVV10", "program": "our DFT code", "energy_above_hull_meV_per_atom": 83, "magnetic_order": "none"}, "run_times": {"this_property": ["Our DFT code, r²SCAN+rVV10 single point with Bader charges (14 atoms, 7×7×7 k-mesh): 85 s on 4 vCPUs (Intel Xeon)."]}}